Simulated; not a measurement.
{"material": "amorphous SiO₂/largely crystalline HfO₂ with an oxide layer of 50% B and 50% Sc, at 10.9×10¹⁴ cations/cm²", "family": "thinner and thicker dipole layers between amorphous silica and largely crystalline hafnia", "design": {"dopant": "Sc", "codopant": "B", "share": 50, "cations": 12}, "added_cations_1e14_per_cm2": {"B": 5.44, "Sc": 5.44}, "method": "Learned potentials made this structure. NEP89 quenched the two films, and PET-MAD relaxed them, and then, with every mass set to 25 u, melted the middle of the stack at 5000 K, held it at 3200 K for 4.5 ps, cooled it to 1400 K in 9 ps and then to 100 K, and relaxed it. r²SCAN at 500 eV (PAW, Γ point, dipole correction) then relaxed it for up to 12 steps, towards 0.12 eV/Å. Atoms tagged 0 stayed where the potentials put them, and those tagged 2 moved as one body. The undoped stacks' and crystalline oxides' values were calculated beforehand in the DFT code, with the same PAW files. A threshold shift is the vacuum step of a blank, which is the same stack with a layer of HfO₂, less this stack's. The blank's layer has as many cations as this one. What HSE06 adds to the blank is taken from a blank with eight. No cell was tested for whether bonds still join the silica to the hafnia.", "check_against_measurements": "At this dose the method failed its check. With La, Al and Y, mean shifts from the blank were 0.37 V off, where predicting no shift gives 0.29, though the three came out in the measured order. From the stack with no layer, which wasn't the check's zero, they were 0.20 V off. The measured values were interpolated or scaled from other doses, and the other elements and quantities are unchecked at this one. No measured shift was compared for B. Measured with Sc alone, in other stacks: −0.05 V for a whole film of its oxide, with fixed charge taken out (Adachi et al., ECS Transactions 11(4), 157, 2007).", "limits": "There is no silicon channel, gate metal or fixed charge, and the layer was put at the interface by hand. The potentials have no explicit long-range electrostatics. PET-MAD's energies favour large dipoles more than r²SCAN's do, so it probably exaggerates differences between layers. The slab's free faces can set its gap. The melt's height is fixed by an assumed volume for each oxide, which the added thickness mostly repeats.", "note": "This is one small glass. Its step scatters from glass to glass by 0.6 to 1.2 V, depending on the layer, so only the mean of many is a prediction. A state's shares are as the DFT code divides it among the atoms, and another division would give other shares.", "zero_of_the_shifts": "The blank only adds HfO₂ to HfO₂, which should shift nothing, yet its vacuum step lies 0.41 ± 0.05 V from that of the stack with no layer, for an unknown cause. So the zero of these shifts is unsure by about that much, and those from the blank were mostly more negative than the measured ones. This layer's mean shift is negative from the blank and positive from the stack with no layer, so the calculation doesn't show which way it moves a threshold.", "threshold_shift_of_all_cells_V": {"mean": -0.246, "standard_error": 0.081, "cells": 127, "mean_from_the_stack_with_no_layer": 0.161}, "r2SCAN": {"vacuum_step_hafnia_less_silica_eV": -1.127, "slab_gap_eV": 4.401, "highest_filled_state_shares": {"O": 0.94, "Si": 0.0, "Hf": 0.03, "Sc": 0.0, "B": 0.02}, "lowest_empty_state_shares": {"O": 0.22, "Si": 0.01, "Hf": 0.04, "Sc": 0.69, "B": 0.04}, "threshold_shift_V": -0.747, "largest_force_left_eV_per_angstrom": 0.236, "dopants": {"B": {"effective_coordination_number": 2.91, "oxygen_bond_angstrom": 1.373, "share_of_its_oxygens_on_Si": 0.13, "share_of_its_oxygens_on_Hf": 0.47}, "Sc": {"effective_coordination_number": 5.05, "oxygen_bond_angstrom": 2.096, "share_of_its_oxygens_on_Si": 0.38, "share_of_its_oxygens_on_Hf": 0.5}}, "Si_O_Si_bridges": 43, "oxygens_on_one_Si": 10, "O_O_bonds": 0}, "structure_from_the_learned_potentials": {"cell_angstrom": [10.5, 10.5, 30.0], "elements": "O O O O Si O O Si O Si O Si O O O O O Si Si O O Si Si Si O Si O O O Si O O O Si Si O O O Si O Si O O Si O Si O O Si O O O O O Si O O O O O O Si O Si Si O O O Si O O Si O O Hf O O O O O Hf O Hf Hf O O O Hf Hf O Hf Hf O O Hf Hf O O O O O O O O O Hf O O Hf Hf O O O O O O O Hf O O O Hf Hf Hf O Hf Hf O O O Hf O O O Hf O O O Hf O Hf O Hf O O O Sc O O O O O B O O O B O O O Sc Sc Sc Sc O O O B Sc B B B O O", "tags": "111010101100111010101010011111110101000001110000000000011001110011110001112212122212112122222111111122121221212212112121112111222212211221112122111111111111111111111111111111", "positions_angstrom": [[4.576, 6.672, 12.744], [8.127, 8.13, 10.069], [6.489, 8.48, 14.6], [5.884, 2.443, 5.726], [3.898, 6.86, 14.181], [0.564, 1.267, 5.641], [7.074, 0.238, 12.38], [8.22, 1.629, 8.526], [8.839, 5.805, 9.141], [2.878, 3.891, 10.816], [4.979, 0.571, 7.492], [3.121, 4.092, 7.909], [5.363, 6.953, 10.332], [1.06, 9.466, 10.204], [1.01, 7.525, 12.53], [8.508, 2.124, 5.487], [10.077, 10.239, 11.999], [9.2, 8.319, 6.103], [1.744, 8.349, 9.242], [8.0, 7.351, 5.497], [5.48, 0.628, 10.197], [5.835, 0.018, 8.745], [5.568, 7.557, 11.829], [1.862, 1.843, 9.003], [3.276, 1.653, 5.857], [4.649, 7.848, 9.173], [8.301, 1.852, 10.107], [1.799, 4.974, 11.47], [9.828, 6.176, 11.503], [1.007, 6.37, 11.395], [10.042, 3.774, 10.45], [1.22, 6.952, 9.892], [7.012, 6.582, 7.774], [9.079, 5.088, 10.518], [3.934, 6.487, 6.396], [3.294, 8.576, 9.659], [9.583, 1.3, 7.723], [5.411, 6.386, 5.702], [4.66, 1.943, 6.676], [0.157, 7.94, 5.454], [6.974, 6.236, 6.173], [9.143, 2.28, 12.626], [2.926, 2.37, 10.104], [8.837, 2.899, 11.208], [1.915, 0.639, 7.912], [9.534, 1.0, 6.12], [1.792, 3.168, 8.041], [2.84, 7.321, 5.537], [8.152, 7.243, 8.735], [7.395, 0.229, 8.338], [2.162, 9.77, 5.651], [4.149, 7.168, 7.838], [7.429, 4.682, 5.855], [3.195, 5.057, 6.621], [1.643, 8.293, 6.034], [4.588, 0.999, 12.662], [3.32, 4.739, 9.446], [9.048, 9.944, 5.852], [7.467, 2.858, 7.768], [7.099, 7.517, 12.465], [3.406, 3.302, 12.261], [5.602, 0.141, 11.764], [4.41, 3.12, 7.765], [1.981, 0.748, 6.266], [3.225, 1.802, 12.926], [0.672, 1.415, 10.049], [5.736, 8.929, 8.741], [1.98, 0.873, 12.294], [7.337, 3.072, 6.16], [9.196, 7.953, 7.706], [1.437, 8.235, 7.631], [0.889, 0.279, 11.192], [7.294, 0.593, 20.38], [0.368, 8.554, 20.787], [2.228, 0.451, 24.118], [0.476, 6.85, 24.542], [4.006, 0.584, 20.526], [2.232, 9.698, 22.534], [9.408, 9.063, 16.383], [5.729, 9.705, 22.53], [9.228, 0.452, 24.116], [5.729, 7.178, 22.731], [9.248, 9.947, 20.413], [5.728, 0.455, 24.115], [9.228, 3.342, 18.96], [9.225, 0.793, 18.959], [5.728, 1.928, 22.725], [7.57, 2.092, 18.941], [7.48, 8.292, 23.014], [7.479, 4.41, 24.487], [5.728, 5.704, 24.119], [0.48, 3.037, 23.016], [3.98, 4.409, 24.491], [0.472, 3.297, 20.852], [7.416, 7.181, 19.317], [0.379, 2.056, 19.054], [7.448, 5.776, 20.768], [5.717, 3.16, 18.927], [5.741, 6.014, 18.893], [9.175, 6.155, 18.944], [0.479, 4.407, 24.487], [9.229, 7.173, 22.721], [0.585, 0.58, 20.53], [7.482, 6.852, 24.541], [7.542, 8.563, 20.858], [7.48, 3.042, 23.013], [2.229, 7.17, 22.728], [9.147, 8.652, 18.715], [3.978, 8.29, 23.018], [9.253, 4.709, 20.434], [7.479, 9.66, 24.489], [0.477, 9.657, 24.485], [7.492, 3.276, 20.823], [2.229, 1.92, 22.726], [2.207, 3.073, 18.938], [3.933, 8.552, 20.894], [3.977, 6.85, 24.546], [5.754, 4.578, 20.42], [9.23, 1.924, 22.726], [5.693, 8.516, 19.003], [3.977, 3.24, 20.835], [2.25, 4.568, 20.386], [3.978, 3.041, 23.016], [4.029, 7.192, 19.336], [3.968, 5.74, 20.736], [2.214, 9.896, 20.351], [2.228, 5.701, 24.119], [5.728, 4.456, 22.532], [3.978, 1.6, 24.542], [3.98, 9.659, 24.491], [3.945, 2.036, 19.104], [7.478, 1.602, 24.54], [9.226, 9.701, 22.531], [3.311, 8.36, 14.518], [5.692, 9.926, 20.412], [9.23, 4.45, 22.53], [0.479, 1.599, 24.545], [1.389, 7.181, 16.501], [2.924, 5.82, 16.543], [3.883, 7.556, 17.297], [9.228, 5.703, 24.113], [2.181, 8.409, 18.949], [0.48, 8.287, 23.013], [2.231, 4.449, 22.535], [4.151, 1.819, 16.779], [7.538, 7.848, 17.217], [9.242, 8.287, 11.684], [5.516, 0.698, 18.294], [9.527, 0.666, 15.37], [4.797, 6.33, 15.435], [1.023, 9.728, 15.586], [4.543, 9.936, 16.489], [10.219, 10.012, 15.815], [5.103, 9.092, 11.796], [7.865, 4.272, 11.255], [2.506, 6.018, 14.441], [7.386, 8.272, 13.65], [2.501, 5.755, 18.618], [0.038, 1.971, 17.046], [3.13, 2.012, 14.553], [8.736, 0.514, 13.338], [0.464, 7.168, 19.163], [2.572, 9.213, 17.053], [1.397, 7.832, 14.539], [2.434, 0.409, 18.496], [8.676, 8.769, 13.591], [0.608, 5.786, 20.545], [3.427, 2.587, 15.773], [5.647, 8.108, 16.341], [4.81, 0.602, 17.098], [8.683, 8.57, 17.396], [9.346, 1.632, 16.514], [3.112, 3.829, 16.184], [8.089, 1.918, 16.909]]}, "structure_after_r2SCAN": {"cell_angstrom": [10.5, 10.5, 30.0], "elements": "O O O O Si O O Si O Si O Si O O O O O Si Si O O Si Si Si O Si O O O Si O O O Si Si O O O Si O Si O O Si O Si O O Si O O O O O Si O O O O O O Si O Si Si O O O Si O O Si O O Hf O O O O O Hf O Hf Hf O O O Hf Hf O Hf Hf O O Hf Hf O O O O O O O O O Hf O O Hf Hf O O O O O O O Hf O O O Hf Hf Hf O Hf Hf O O O Hf O O O Hf O O O Hf O Hf O Hf O O O Sc O O O O O B O O O B O O O Sc Sc Sc Sc O O O B Sc B B B O O", "tags": "111010101100111010101010011111110101000001110000000000011001110011110001112212122212112122222111111122121221212212112121112111222212211221112122111111111111111111111111111111", "positions_angstrom": [[4.172, 6.682, 12.509], [8.159, 8.102, 10.086], [6.593, 8.334, 14.535], [5.884, 2.443, 5.726], [3.662, 6.632, 14.019], [0.564, 1.267, 5.641], [7.071, 0.141, 12.279], [8.22, 1.629, 8.526], [8.84, 5.786, 9.119], [2.91, 3.839, 10.809], [4.979, 0.571, 7.492], [3.121, 4.092, 7.909], [5.294, 6.892, 10.257], [0.931, 9.356, 10.207], [1.021, 7.435, 12.49], [8.508, 2.124, 5.487], [10.109, 10.268, 12.005], [9.2, 8.319, 6.103], [1.734, 8.304, 9.231], [8.0, 7.351, 5.497], [5.436, 0.612, 10.18], [5.835, 0.018, 8.745], [5.406, 7.442, 11.779], [1.862, 1.843, 9.003], [3.276, 1.653, 5.857], [4.624, 7.868, 9.16], [8.277, 1.829, 10.11], [1.797, 4.873, 11.453], [9.857, 6.116, 11.449], [1.027, 6.272, 11.359], [10.007, 3.716, 10.465], [1.271, 6.881, 9.867], [7.012, 6.582, 7.774], [9.06, 5.048, 10.491], [3.934, 6.487, 6.396], [3.266, 8.621, 9.637], [9.583, 1.3, 7.723], [5.411, 6.386, 5.702], [4.66, 1.943, 6.676], [0.157, 7.94, 5.454], [6.974, 6.236, 6.173], [9.021, 2.229, 12.649], [2.943, 2.33, 10.09], [8.775, 2.877, 11.228], [1.915, 0.639, 7.912], [9.534, 1.0, 6.12], [1.792, 3.168, 8.041], [2.84, 7.321, 5.537], [8.152, 7.243, 8.735], [7.395, 0.229, 8.338], [2.162, 9.77, 5.651], [4.149, 7.168, 7.838], [7.429, 4.682, 5.855], [3.195, 5.057, 6.621], [1.643, 8.293, 6.034], [4.637, 0.932, 12.635], [3.339, 4.707, 9.454], [9.048, 9.944, 5.852], [7.467, 2.858, 7.768], [6.844, 7.184, 12.466], [3.436, 3.223, 12.245], [5.595, 0.053, 11.711], [4.41, 3.12, 7.765], [1.981, 0.748, 6.266], [3.251, 1.692, 12.837], [0.669, 1.37, 10.015], [5.735, 8.928, 8.748], [2.048, 0.764, 12.173], [7.337, 3.072, 6.16], [9.196, 7.953, 7.706], [1.437, 8.235, 7.631], [0.893, 0.241, 11.148], [7.418, 0.058, 20.069], [0.449, 8.038, 20.448], [2.315, -0.085, 23.802], [0.563, 6.314, 24.227], [4.113, 0.067, 20.21], [2.319, 9.162, 22.218], [9.366, 8.475, 15.936], [5.816, 9.169, 22.215], [9.314, -0.084, 23.8], [5.816, 6.642, 22.416], [9.351, 9.417, 20.066], [5.815, -0.081, 23.799], [9.332, 2.835, 18.712], [9.34, 0.277, 18.595], [5.815, 1.392, 22.409], [7.666, 1.606, 18.679], [7.566, 7.756, 22.698], [7.566, 3.873, 24.172], [5.815, 5.168, 23.804], [0.567, 2.501, 22.7], [4.067, 3.873, 24.175], [0.581, 2.777, 20.554], [7.514, 6.649, 19.003], [0.495, 1.554, 18.763], [7.538, 5.254, 20.456], [5.808, 2.675, 18.636], [5.811, 5.521, 18.604], [9.271, 5.655, 18.648], [0.565, 3.871, 24.172], [9.316, 6.637, 22.406], [0.652, 0.071, 20.241], [7.568, 6.316, 24.226], [7.627, 8.035, 20.527], [7.566, 2.506, 22.698], [2.315, 6.634, 22.412], [9.219, 8.153, 18.317], [4.064, 7.754, 22.702], [9.362, 4.221, 20.137], [7.566, 9.124, 24.174], [0.564, 9.121, 24.169], [7.566, 2.751, 20.526], [2.316, 1.384, 22.411], [2.311, 2.613, 18.645], [4.054, 8.046, 20.592], [4.063, 6.314, 24.23], [5.84, 4.078, 20.122], [9.317, 1.387, 22.411], [5.786, 8.032, 18.631], [4.069, 2.728, 20.542], [2.325, 4.074, 20.108], [4.065, 2.505, 22.7], [4.118, 6.7, 19.064], [4.053, 5.235, 20.452], [2.291, 9.409, 20.071], [2.315, 5.165, 23.804], [5.815, 3.92, 22.217], [4.065, 1.064, 24.226], [4.067, 9.123, 24.176], [4.038, 1.563, 18.834], [7.564, 1.066, 24.224], [9.313, 9.165, 22.216], [3.013, 8.032, 14.605], [5.802, 9.409, 20.092], [9.316, 3.914, 22.214], [0.565, 1.063, 24.23], [1.205, 6.617, 16.486], [2.894, 5.414, 16.343], [3.907, 7.08, 17.039], [9.315, 5.167, 23.798], [2.292, 7.972, 18.66], [0.566, 7.751, 22.698], [2.318, 3.913, 22.219], [4.266, 1.389, 16.539], [7.621, 7.198, 16.896], [9.516, 8.315, 11.498], [5.641, 0.222, 18.01], [9.508, 0.224, 15.237], [4.736, 6.033, 15.063], [0.995, 9.339, 15.564], [4.614, 9.497, 16.241], [10.17, 9.561, 15.638], [5.077, 9.018, 11.745], [7.832, 4.263, 11.234], [2.325, 5.699, 14.295], [7.34, 8.032, 13.472], [2.548, 5.32, 18.388], [0.128, 1.642, 16.753], [3.058, 1.752, 14.448], [8.671, 0.406, 13.275], [0.602, 6.634, 18.753], [2.671, 8.841, 16.781], [1.098, 7.393, 14.589], [2.482, -0.01, 18.218], [8.616, 8.547, 13.253], [0.693, 5.28, 20.228], [3.518, 2.232, 15.64], [5.713, 7.643, 16.145], [4.92, 0.157, 16.834], [8.734, 7.974, 17.025], [9.419, 1.281, 16.3], [3.299, 3.476, 16.084], [8.159, 1.596, 16.651]]}, "run_times": ["melt and quench of 2 cells with the learned potential PET-MAD, 64 runs (174 atoms): 3,039 to 5,379 s each on 4 vCPUs (AMD EPYC).", "r²SCAN relaxation, 127 runs (174 atoms): 98 to 826 s each on 16 vCPUs (AMD EPYC, Intel Xeon).", "HSE06 single point, 4 runs (174 atoms): 584 to 919 s each on 16 vCPUs (AMD EPYC, Intel Xeon)."]}